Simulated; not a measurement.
{"material": "amorphous Hf₆₀Al₂₀Zr₁₄Si₆ oxide", "nominal_atomic_percent": {"Al": 6.9, "Hf": 20.69, "O": 65.52, "Si": 2.07, "Zr": 4.83}, "how_its_cells_were_made": "The learned potential PET-MAD-S 1.6 cooled 6 melts of about 100 atoms (starting temperature 4200 to 4500 K) at 94 to 280 K/ps, with its pressure corrected to DFT's, to 45% of their starting temperature, and then to 300 K in a few ps. VASP, in r²SCAN+rVV10 without spin, then relaxed each glass's atoms and volume at 0 K. Springs kept the hot anions from pairing. So fast a quench leaves more disorder than a real glass has, and the composition may really crystallise or unmix.", "cell": "Number 6 of 6. One cell's values scatter about the glass's.", "atoms_in_the_cell": {"Al": 8, "Hf": 21, "O": 68, "Si": 2, "Zr": 5}, "structure": {"method": "A learned potential's quench, last relaxed in r²SCAN+rVV10 by our DFT code.", "cubic_cell_side_angstrom": 10.716, "positions_angstrom": {"Al": [[4.2, 5.24, 8.6], [2.13, 8.42, 6.28], [2.81, 1.22, 1.33], [9.64, 5.16, 0.02], [1.46, 4.23, 7.74], [4.83, 9.26, 2.91], [7.2, 9.41, 1.96], [10.33, 5.63, 2.81]], "Hf": [[6.48, 9.71, 8.84], [6.57, 1.37, 0.93], [6.74, 1.99, 4.55], [3.44, 9.3, 9.43], [4.51, 10.15, 5.76], [3.92, 1.95, 9.56], [7.97, 7.0, 8.28], [6.92, 4.05, 9.2], [7.38, 8.08, 5.11], [1.78, 0.35, 3.93], [2.56, 6.99, 3.89], [9.56, 9.57, 10.38], [7.39, 4.18, 2.12], [7.39, 4.9, 5.85], [4.77, 6.86, 0.79], [10.19, 8.55, 3.61], [9.31, 2.19, 7.37], [1.78, 1.19, 7.19], [10.42, 5.74, 5.87], [4.32, 3.72, 2.58], [4.44, 3.25, 6.47]], "O": [[9.01, 5.35, 1.65], [9.44, 6.75, 4.1], [10.15, 0.7, 10.39], [0.86, 6.91, 2.67], [10.42, 10.57, 4.18], [9.17, 4.09, 6.58], [8.07, 2.56, 8.82], [0.77, 4.25, 2.07], [8.34, 5.51, 9.69], [10.59, 0.26, 7.24], [10.49, 3.67, 10.44], [1.3, 0.37, 1.87], [2.42, 8.14, 7.98], [8.02, 0.9, 3.29], [1.45, 4.5, 5.98], [6.88, 8.37, 7.25], [5.69, 0.82, 9.71], [0.98, 7.37, 5.44], [3.21, 10.25, 0.6], [7.89, 8.38, 9.76], [4.05, 5.14, 6.88], [8.82, 1.66, 5.45], [2.83, 7.59, 10.62], [10.47, 2.12, 3.21], [3.71, 10.48, 3.76], [2.14, 10.15, 5.99], [1.43, 1.87, 5.27], [0.42, 2.73, 7.85], [8.65, 6.59, 6.45], [7.68, 3.86, 4.07], [6.15, 0.5, 5.65], [1.53, 9.05, 3.46], [2.13, 2.44, 0.08], [10.41, 4.58, 4.22], [3.45, 5.03, 1.11], [9.16, 9.11, 5.82], [3.78, 1.29, 6.43], [6.0, 8.1, 1.83], [6.51, 3.49, 0.31], [6.47, 3.14, 6.41], [2.42, 5.22, 9.1], [3.51, 8.01, 5.33], [6.1, 2.55, 2.6], [2.78, 2.93, 7.92], [4.75, 3.19, 4.51], [2.94, 4.99, 3.71], [5.71, 8.98, 4.46], [0.3, 5.75, 7.89], [10.22, 8.96, 1.54], [4.96, 3.51, 8.74], [5.23, 5.91, 9.83], [2.69, 2.27, 2.86], [6.58, 6.35, 4.83], [3.57, 7.94, 2.39], [9.97, 8.44, 8.27], [8.18, 8.87, 3.3], [8.46, 2.46, 1.29], [5.21, 8.64, 10.06], [7.83, 10.38, 0.6], [2.75, 0.45, 8.86], [0.36, 6.16, 0.02], [4.7, 9.72, 7.78], [8.34, 10.51, 8.13], [4.4, 2.03, 0.88], [6.71, 5.49, 7.73], [5.7, 5.27, 2.13], [0.88, 9.02, 10.13], [5.82, 10.57, 2.13]], "Si": [[9.52, 9.73, 7.26], [9.44, 1.13, 4.03]], "Zr": [[10.39, 2.09, 1.01], [1.39, 3.55, 4.09], [1.75, 4.48, 0.33], [1.7, 8.93, 1.34], [1.08, 7.17, 9.13]]}}, "density": {"method": "The volume that VASP's r²SCAN+rVV10 gave after the learned potential's quench.", "known_error": "It was 4% from the measured density (root mean square) in 45 oxide glasses and dense films.", "g_per_cm3": 7.51}, "thermal_conductivity": {"method": "Calculated by the harmonic theory of Allen and Feldman, in r²SCAN+rVV10 without spin, by our plane-wave PAW DFT code. That relaxed the cell's atoms again at its volume, to 0.003 eV/Å, and found its force constants by perturbation theory, at 500 eV and Γ. They were interpolated to 4×4×4 wavevectors, with the long-ranged forces of the Born charges. A mode's diffusivity sums its couplings to the others by the heat flux, and we gave that sum's delta function a Gaussian's standard deviation of 1.2 meV, which is four spacings of the lower half of the modes. The modes have Bose–Einstein statistics, and the structure is frozen at every temperature. Anharmonicity, the long free paths of sound waves, any electrons' heat and a film's interfaces are left out.", "known_error": "It usually reads low, and it failed its check on films. For about 55 bulk oxide glasses at room temperature, it gave a median 0.8 of the measured value, and 0.65 to 1.1 for eight in ten. About a quarter of those were measured as diffusivities, which we multiplied by our own heat capacities. For 19 oxide and nitride films the median was 0.8 too, but that range was 0.5 to 1.6, and it predicted the changes between one laboratory's films no better than assuming none. In–Zn and In–Ga–Zn oxides read 0.45 to 0.75, and no oxide of Hf or Zr could be checked. Other temperatures are nearly unchecked, and the cold values can be much lower still, as Si₃N₄'s was at 100 K.", "at_300_k_w_per_m_k": 0.812, "along_x_y_and_z_at_300_k_w_per_m_k": [0.779, 0.82, 0.837], "by_temperature_w_per_m_k": {"100 K": 0.364, "150 K": 0.524, "200 K": 0.649, "250 K": 0.743, "300 K": 0.812, "400 K": 0.901, "500 K": 0.951, "600 K": 0.982}}, "dielectric_response": {"method": "Perturbation theory in r²SCAN+rVV10 by our DFT code, on a shifted 2×2×2 mesh, with the ions' part from the harmonic modes at Γ. One soft mode can dominate that part in a cell.", "known_error": "These weren't themselves checked against measurements. In 356 oxide cells both constants were a median 2% above those of a method in VASP, whose static constant erred by about 25% against measured oxides. That one was 1.6 to 1.8 times too high for five of nine films with much La or Zr, and only 0.4 to 0.6 of the four highest measured constants, those of Nb₂O₅, SrTa₂O₆, LaLuO₃ and a bismuth borate.", "electronic_dielectric_constant": 4.08, "static_dielectric_constant": 17.5, "mean_born_charges_e": {"Al": 3.0, "Hf": 4.92, "O": -2.33, "Si": 3.46, "Zr": 4.86}}, "notes_on_the_results": {"remarks": ["1 of the 6 melts showed Bragg peaks at first, and ended amorphous only when cooled again, faster."]}, "run_times": ["r²SCAN+rVV10 relaxation, perturbation theory with a field and Allen–Feldman sums in our DFT code (104 atoms): 774 s on 16 vCPUs (AMD EPYC)."]}